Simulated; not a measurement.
{"formula": "Hf3Al4C6", "space_group": "R-3m", "property": "relaxed structure and formation energy", "method": {"name": "r²SCAN", "program": "dft", "known_error": "On alloys and other crystals with few anions or none in our tests, it missed measured formation enthalpies by 0.05 eV per atom and volumes by 1.5% on average. Its competing phases and elements may have used any of our builds. Put on one zero, their energies agreed within 0.13 meV per atom in nine of ten, but about one magnetic run in fifty ended in another state."}, "notes": ["A learned potential took the relaxation's first steps, and DFT finished it. No distortion of lower symmetry was looked for, except any that an order of spins or orbitals brings, so the crystal may be unstable against one.", "The values with spin–orbit coupling rest on a further run, with no atom moved. All the others leave it out.", "The hull is built from a list of measured and predicted phases of these elements, in the same method. Most of those were relaxed by a learned potential and then loosely by DFT, which in a few left the potential's cell as it was.", "In our tests the cohesive energies of 22 transition metals missed by 0.4 eV per atom on average, and a compound carries its elements' errors in proportion.", "The states at the Fermi level are averaged over about 0.1 eV.", "A label such as Hf1 counts that element's sites, in the structure's order.", "The formation energy is relative to hcp Hf, fcc Al and graphite.", "Our list of phases has no other structure of this formula, so none was compared.", "The relaxed crystal is itself among the listed phases, one from the Materials Project."], "structure": {"cell": {"a": 3.312, "c": 48.865}, "sites": [["Hf", "3a", 0, 0, 0], ["Hf", "6c", 0, 0, 0.3879], ["Al", "6c", 0, 0, 0.1478], ["Al", "6c", 0, 0, 0.2319], ["C", "6c", 0, 0, 0.0827], ["C", "6c", 0, 0, 0.1923], ["C", "6c", 0, 0, 0.3059]], "relaxed_in": "r²SCAN", "before_relaxation": {"source": "a calculated one from the Materials Project", "space_group": "R-3m", "cell": {"a": 3.329, "c": 48.91}, "sites": [["Hf", "3a", 0, 0, 0], ["Hf", "6c", 0, 0, 0.3876], ["Al", "6c", 0, 0, 0.1476], ["Al", "6c", 0, 0, 0.2323], ["C", "6c", 0, 0, 0.0824], ["C", "6c", 0, 0, 0.1924], ["C", "6c", 0, 0, 0.3059]]}}, "values": {"formation_energy_eV_per_atom": -0.614, "energy_above_hull_meV_per_atom": 20, "cohesive_energy_eV_per_atom": 6.7, "band_gap_eV": 0.0, "states_at_fermi_level_per_eV_per_atom": 0.14, "unenhanced_sommerfeld_coefficient_mJ_per_K2_per_mol_of_atoms": 0.32, "density_g_per_cm3": 7.68, "volume_Å3_per_atom": 11.91, "magnetic_order": "none", "formation_energy_with_spin_orbit_eV_per_atom": -0.613, "band_gap_with_spin_orbit_eV": 0.0, "states_at_fermi_level_with_spin_orbit_per_eV_per_atom": 0.14, "dimensions_of_bonding": 3, "is_polar": false, "nearest_neighbours_Å": {"Al–C": 1.93, "Hf–C": 2.33}, "neighbours": {"Hf1": "6 C at 2.34 Å and 12 Hf (6 at 3.28 and 6 at 3.31 Å) [HfC₆ octahedron]", "Hf2": "6 C (3 at 2.33 and 3 at 2.36 Å), 3 Al at 2.98 Å and 9 Hf (3 at 3.28 and 6 at 3.31 Å) [HfC₆ octahedron]", "Al1": "4 C (3 at 1.94 and 1 at 2.17 Å) and 3 Al at 2.65 Å [AlC₄, with angles of 100 and 117°]", "Al2": "4 C (1 at 1.93 and 3 at 2.12 Å), 3 Al at 2.97 Å and 3 Hf at 2.98 Å [AlC₄ tetrahedron, angles 103 to 116°]", "C1": "3 Al at 2.12 Å and 3 Hf at 2.36 Å", "C2": "5 Al (1 at 1.93, 3 at 1.94 and 1 at 2.17 Å)", "C3": "6 Hf (3 at 2.33 and 3 at 2.34 Å)"}, "lowest_mixture_of_other_formulas": [{"formula": "Hf3Al3C5", "space_group": "P6_3/mmc", "share_of_atoms": 0.846, "formation_energy_eV_per_atom": -0.713, "structure_is_from": "the Materials Project"}, {"formula": "Al4C3", "space_group": "R-3m", "share_of_atoms": 0.135, "formation_energy_eV_per_atom": -0.22, "structure_is_from": "the Materials Project"}, {"formula": "C", "share_of_atoms": 0.019}], "energy_above_that_mixture_meV_per_atom": 20}, "notes_on_the_results": {"notes": ["Through its 6 C, Hf1 shares edges with 12 Hf, and corners with 6 Hf (Hf–C–Hf 180°). Through its 6 C, Hf2 shares edges with 9 Hf and 3 Al, and corners with 3 Hf (Hf–C–Hf 180°) and 3 Al. Through its 4 C, Al1 shares edges with 3 Al, and corners with 10 Al (Al–C–Al 100 to 180°). Through its 4 C, Al2 shares edges with 3 Hf, and corners with 3 Hf and 10 Al (Al–C–Al 100 to 180°).", "No moments survive from a start with parallel spins.", "Its electrons could fill whole bands, but these overlap the next by at least 1.07 eV."]}, "run_times": {"relaxation_and_ground_state": ["The learned potential PET-MAD, first guess at the structure, which DFT may not use (13 atoms): 26 s on 4 vCPUs (Intel Xeon).", "r²SCAN single point, 4 runs (13 atoms): from 4 s (256 k-points, light settings) to 16 s (625 k-points) on 4 vCPUs, summing to 41 s.", "r²SCAN relaxation (13 atoms, 242 k-points, 5 steps): 6 s on 16 vCPUs (Intel Xeon).", "r²SCAN single point with band energies (13 atoms, 361 k-points, bands at 165 k-points): 9 s on 16 vCPUs (AMD EPYC).", "r²SCAN single point with density of states (13 atoms, 169 k-points, 1,352-point k-mesh for the density of states): 5 s on 16 vCPUs (AMD EPYC).", "r²SCAN+SOC single point with density of states (13 atoms, 169 k-points, 1,352-point k-mesh for the density of states): 16 s on 16 vCPUs (AMD EPYC).", "Together these used 14 vCPU-minutes."]}}